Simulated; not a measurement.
{"formula": "Sr3CoRhO6", "space_group": "C2/c", "property": "orbital make-up of the electronic states", "method": {"name": "r²SCAN+U (U = 2.3 eV on Co), with Löwdin's projections of the states", "program": "our DFT code", "known_error": "In our tests on eleven compounds of Cr to Ni, VASP's U, which acts on other orbitals than our DFT code's, gave the d states 1 to 9 points more of the valence edge, in one made the lowest empty state another band's, and moved the d states' centre up by up to 0.4 eV and the anion's p down by up to 0.6 in the five where those were compared, while another choice of orbitals often changes a share by 10 to 60% of itself."}, "notes": ["Our DFT code projects the states on free atoms' orbitals, made orthogonal by Löwdin's method, and our own script averages over energy, so counts and shares are approximate.", "A shell's centre is the mean energy of the middle 80% of its filled states, over all its element's atoms, and its marks are the means around their 10% and 90% points. Its count includes its share of the bonds, so a formally empty shell has one too.", "What a shell has below the lowest energy that is counted, as in the 2s bands of N, O and F, is left out, so its count can be short.", "Energies are from the valence-band top, and states are counted down to −12 eV. A shell may have gaps between its marks, so its centre is a mean and needn't be a level. Weight in a distant band can pull a mark far out, and the centre too.", "The U lowers the filled states of the shell that it acts on and raises the empty ones, so these figures depend on its size.", "The shares of the highest filled and the lowest empty state are means over any states that are degenerate with them. Those within 0.3 eV can differ, since a flatter band nearby can outweigh that state.", "The rest of the states lies in shells that aren't named, such as most elements' outer s, or in no orbital, as between the atoms. Most metals' empty p shells aren't projected on, so their neighbours' counts and shares take in part of that weight.", "The empty d shell of Sr is projected on for the shares, and not for the counts.", "The d shell of Sr is wide enough to take in part of the neighbours' states, so its weight in the filled states can be too high.", "The remaining notes are on the crystal's structure and ground state.", "r²SCAN+U can choose the wrong magnetic order, or give one to a crystal that really has none.", "With a U, an order of the d orbitals can distort a crystal far more than it really does."], "caution": "The crystal's structure or ground state is in some doubt; see the notes after the results.", "values": {"filled_shells": {"Co 3d": {"electrons_per_atom": 7.2, "centre_eV": -3.48, "lower_mark_eV": -5.6, "upper_mark_eV": -0.9}, "Rh 4d": {"electrons_per_atom": 7.0, "centre_eV": -3.36, "lower_mark_eV": -5.7, "upper_mark_eV": -0.2}, "O 2p": {"electrons_per_atom": 5.2, "centre_eV": -2.89, "lower_mark_eV": -5.2, "upper_mark_eV": -1.0}}, "shares_within_0.3_eV_of_the_valence_band_top_percent": {"Rh 4d": 46, "O 2p": 42, "Co 3d": 6, "Sr 4d": 3, "the rest": 2}, "shares_within_0.3_eV_of_the_conduction_band_bottom_percent": {"Rh 4d": 56, "O 2p": 31, "Co 3d": 9, "Sr 4d": 3, "the rest": 2}, "shares_of_the_highest_filled_state_percent": {"Rh 4d": 47, "O 2p": 46, "Co 3d": 5, "Sr 4d": 1, "the rest": 2}, "shares_of_the_lowest_empty_state_percent": {"Rh 4d": 58, "O 2p": 19, "Co 3d": 18, "Sr 4d": 3, "the rest": 3}, "other_spins_edge_below_the_valence_band_top_eV": 0.01, "other_spins_edge_above_the_conduction_band_bottom_eV": 2.36, "top_and_bottom_have_opposite_spins": false}, "structure": {"cell": {"a": 9.311, "b": 9.628, "c": 6.588, "beta": 93.9}, "sites": [["Sr", "4e", 0, 0.1147, 0.25], ["Sr", "8f", 0.1829, 0.4318, 0.3819], ["Co", "4e", 0, 0.7439, 0.25], ["Rh", "4c", 0.25, 0.25, 0], ["O", "8f", 0.0572, 0.3463, 0.0296], ["O", "8f", 0.1275, 0.0885, 0.908], ["O", "8f", 0.2295, 0.3169, 0.714]], "relaxed_in": "r²SCAN+U (U = 2.3 eV on Co)", "starting_structure": "a guess, made by putting other elements into another crystal's structure, and relaxing or resizing it with learned potentials"}, "ground_state": {"method": "r²SCAN+U", "program": "our DFT code", "energy_above_hull_meV_per_atom": 0, "magnetic_order": "ferromagnetic", "kind_of_order_is_decided_in_this_method": false}, "notes_on_the_results": {"notes": ["The remaining notes are on the crystal's structure and ground state.", "The crystal's relaxation began in space group R-3c with 22 atoms in the primitive cell, and didn't keep that symmetry.", "The magnetic order is undecided, since the lowest states are too close to rank with confidence.", "The electrons with a U may settle in several states, and this is the lowest that a search found in this cell.", "The crystal has moments on Rh, which has no U, and in our tests on such compounds the gap in r²SCAN+U was typically a third of HSE06's.", "The ground state leaves out spin–orbit coupling, which is strong on Rh, and can change or remove the moments, and with them the order and any gap."]}, "run_times": {"this_property": ["Our DFT code, r²SCAN+U single point with density of states, 2 runs (22 atoms, 5×5×5 k-mesh, 9×9×9 k-mesh for the density of states, spin-polarised): 2.2 to 2.8 min each on 16 vCPUs (AMD EPYC).", "Of these, the runs added for the analysis of the shells (methods run: r²SCAN+U) used 35 vCPU-minutes.", "Of these, the runs added for the analysis of the band edges (methods run: r²SCAN+U) used 44 vCPU-minutes.", "A calculation may also rest on runs that weren't added for it."]}}